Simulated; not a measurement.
{"formula": "LiNbO2", "space_group": "R3m", "property": "surface energy and band edges", "of": {"face": "(0 0 0 1)", "terminations": ["half a plane of Li, with O at 1.40 Å beneath it as cut", "half a plane of Li, with O at 1.24 Å beneath it as cut"]}, "method": {"name": "r²SCAN on a slab, with HSE06 for the band edges that are marked so", "program": "dft", "known_error": "We haven't tested such a face's values against measurement."}, "notes": ["The surface stress is rough: in our test on one face of a metal, it went from 0.8 to 1.9 N/m with the mesh and the thickness.", "The cut leaves half of one plane on each side, and a face that ends in a whole plane can have very different values.", "The cut breaks 41.3 Li–O (2.08 to 2.18 Å) bonds per nm², for the two new faces together.", "The slab's two sides differ, so its energy and stress are their means, and any pair of numbers is in the order of the terminations.", "The slab is bare and stoichiometric. A learned potential (PET-OMat) chose its cut and starting positions, from which r²SCAN relaxed it, with its middle held. A reconstruction may have been missed.", "The remaining notes are on the crystal's structure and ground state.", "The gap in r²SCAN is typically 20 to 30% too narrow, by our tests."], "caution": "Some of these results are doubtful; see the notes after them.", "values": {"mean_surface_energy_J_per_m2": 1.2, "ionisation_energy_eV": null, "electron_affinity_eV": null, "mean_tensile_surface_stress_averaged_over_directions_N_per_m": -1.0, "outer_atoms_move_out_from_slab_middle_A": [{"Li": -0.33}, {"Li": -0.36}]}, "structure": {"cell": {"a": 2.896, "c": 15.904}, "sites": [["Li", "3a", 0, 0, 0], ["Nb", "3a", 0, 0, 0.1717], ["O", "3a", 0, 0, 0.4216], ["O", "3a", 0, 0, 0.5889]], "relaxed_in": "r²SCAN", "starting_structure": "a calculated one from the Alexandria database", "slab": {"atoms": 32, "thickness_A": 21.2, "surface_cell": {"a": 2.9, "b": 5.02, "gamma": 90.0}}}, "ground_state": {"method": "r²SCAN", "program": "dft", "energy_above_hull_meV_per_atom": 26, "magnetic_order": "none"}, "notes_on_the_results": {"notes": ["Those differ slightly, which adds to the error of any difference between the runs, and can by itself fail a check.", "Once relaxed, the slab seems to have an electric field inside, which tilts its levels from one face to the other. So its levels are unreliable, and aren't given as values.", "The slab has next to no gap, because its faces have states of their own or charge passes between them. Moments or a larger reconstruction could open a gap and lower the energy.", "The remaining notes are on the crystal's structure and ground state.", "The crystal lies 26 meV per atom above another structure of this formula, a measured one (COD 1008671) in space group P6_3/mmc."]}, "run_times": {"this_property": ["The learned potential PET-OMat, first guess at the structure, which DFT may not use (4 atoms): 9 s on 4 vCPUs (AMD EPYC).", "The learned potential PET-OMat, screening and relaxations of candidate slabs, 4 runs (at most 128 atoms): from 46 s (1 face) to 3.5 min (12 faces) on 16 vCPUs (AMD EPYC), summing to 6.9 min.", "r²SCAN single point, 2 runs (28 k-points, cell with vacuum): 37 s (24 atoms) and 59 s (32 atoms) on 4 vCPUs (AMD EPYC).", "r²SCAN single point, 5 runs (cell with vacuum): from 41 s (36 atoms, 28 k-points) to 3.1 min (36 atoms, 190 k-points) on 16 vCPUs (AMD EPYC), summing to 7.0 min.", "r²SCAN single point, 8 runs: from 7 s (4 atoms, 280 k-points) to 60 s (4 atoms, 5,320 k-points) on 4 vCPUs (AMD EPYC), summing to 3.4 min.", "r²SCAN single point, 10 runs: from 17 s (40 atoms, 28 k-points, cell with vacuum) to 2.5 min (52 atoms, 114 k-points, cell with vacuum) on 16 vCPUs (AMD EPYC), summing to 11 min.", "r²SCAN relaxation in a fixed cell, 3 runs (cell with vacuum): from 70 s (24 atoms, 24 k-points, 5 steps) to 3.5 min (32 atoms, 104 k-points, 5 steps) on 16 vCPUs (AMD EPYC), summing to 6.0 min.", "r²SCAN single point with band energies (32 atoms, 209 k-points, bands at 43 k-points, cell with vacuum): 2.3 min on 16 vCPUs (AMD EPYC).", "HSE06 single point with band energies (4 atoms, 256 k-points, bands at 2 k-points): 10 s on 16 vCPUs (AMD EPYC).", "r²SCAN single point with band energies, 2 runs (4 atoms, bands at 1 k-point): 4 s (196 k-points) and 5 s (256 k-points) on 4 vCPUs (AMD EPYC).", "r²SCAN single point with band energies (36 atoms, 190 k-points, bands at 59 k-points, cell with vacuum): 2.3 min on 16 vCPUs (AMD EPYC).", "HSE06 single point, 2 runs (24 atoms, 28 k-points, cell with vacuum): 3.1 to 6.5 min each on 16 vCPUs (AMD EPYC).", "r²SCAN relaxation in a fixed cell, 6 runs (cell with vacuum): from 17 s (24 atoms, 18 k-points, 6 steps) to 89 s (52 atoms, 52 k-points, 7 steps) on 16 vCPUs (AMD EPYC), summing to 4.6 min.", "HSE06 single point (36 atoms, 14 k-points, cell with vacuum): 90 s on 16 vCPUs (AMD EPYC).", "Together these used 14 vCPU-hours.", "These runs were for 4 cuts of its faces together."]}}